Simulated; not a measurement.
{"formula": "Ba2P2Se6", "space_group": "P2_1/c", "property": "point defect", "of": {"defect": "Ba vacancy"}, "method": {"name": "HSE06 supercell at one k-point, with the atoms held where r²SCAN+rVV10 left them after a search in PBEsol, and corrected for its size", "program": "VASP 6.6.1, with our DFT code for the band gap and the permittivities, and pydefect 0.10.1 for the correction", "known_error": "This sort of defect wasn't checked systematically, but donors' levels deeper than 0.1 eV were 0.3 eV from measured ones on average, and anion vacancies' 0.5 eV."}, "notes": ["Charges from +2 to −2 were calculated, in a supercell of 60 atoms whose images lie 10.6 Å apart. There, at one mean-value k-point, away from Γ, VASP relaxed 13 defect structures with PBEsol, and then, with r²SCAN+rVV10, the best at each charge that the defect held. A relaxation stops, often at its first step in the second functional, once it is predicted to gain under 4 meV more in the first or 8 meV in the second, and that gain is counted. One that runs out of steps may have up to 50 meV left. The size correction (after Kumagai and Oba) uses a static permittivity of 8.8 to 10.3 by axis.", "Each charge's spin was chosen at a k-point that splits degenerate levels, and in PBEsol unless another came close there, so a higher one may be the true one.", "The remaining notes are on the crystal's structure and ground state.", "The gap in r²SCAN+rVV10 is typically 20 to 30% too narrow, by our tests."], "caution": "Some of these results are doubtful; see the notes after them.", "structure": {"cell": {"a": 7.045, "b": 7.857, "c": 12.437, "beta": 123.68}, "sites": [["Ba", "4e", 0.2099, 0.0921, 0.2499], ["P", "4e", 0.1049, 0.6117, 0.0598], ["Se", "4e", 0.1455, 0.2022, 0.9633], ["Se", "4e", 0.2839, 0.7063, 0.9734], ["Se", "4e", 0.3257, 0.5175, 0.2571]], "relaxed_in": "r²SCAN+rVV10", "starting_structure": "a measured one from the Crystallography Open Database"}, "values": {"host_band_gap_eV": 3.13, "stable_charges": null, "transition_levels": [{"charges": "0/-2", "above_valence_band_eV": null, "below_conduction_band_eV": null}]}, "ground_state": {"method": "r²SCAN+rVV10", "program": "our DFT code", "energy_above_hull_meV_per_atom": 0, "magnetic_order": "none"}, "notes_on_the_results": {"notes": ["VASP then ran HSE06 on four of the defect's structures and on the perfect cell, with the atoms held. Those are the states that were stable in r²SCAN or might become so, and the hybrid hasn't tested any other charge. The valence-band top is the perfect cell's highest level, moved by r²SCAN's step from its k-point to the true top, and the gap of 3.1 eV is HSE06's by our DFT code.", "The study in r²SCAN has these doubts. A separate search, for the crystal's doping limits, found this defect lower, with a formation energy at the valence-band top of 2.87 eV at a charge of −1. So which charges are stable isn't settled, nor is any level or energy that this undercuts. Two or more of the vacancy's holes can bond the anions around it in many ways, and the search began from few of those. In our tests on cations' vacancies a wider one lowered some states by over 1 eV, and changed the stable charges of 25 of 38, mostly by adding a positive one low in the gap. So at the charges that hold that many holes the energy may be too high, and a stable charge or a level may be missing or wrong. Whether a charge more positive than −1 is stable isn't known, since that turns on an energy that this method can't give. The hybrid ran only on its structures, so a level beside a charge of 0, −1 and −2 isn't settled here either.", "A carrier is widely spread in the hybrid. In so small a cell its exchange with itself and the size correction then make its level too deep, so that isn't settled.", "A charge of +1 isn't counted, since its last carriers are probably the band's own, which only so small a cell holds near the defect.", "As the Fermi level rises through the gap, the defect's charge seems to go from +1 to 0, then −2. (+1/0) isn't settled, and came out 0.09 eV above the valence-band top and 3.04 eV below the conduction-band bottom. (0/−2) isn't settled: at a charge of −1, its hole might trap itself in so polar a crystal, and no distortion that would trap it was calculated. The charge of 0 may not be stable at all, since the state at a charge of −1 may lie lower.", "Counting from the valence-band top, the study from r²SCAN+rVV10's energies, in the same gap, has (0/−2) unsettled at 0.42 eV. Not all of that study's levels are settled.", "At a charge of 0, with two unpaired electrons and 63% of the atoms' spin on eight Se, its 9 nearest Se (at first 3.35 to 3.77 Å away) move by under 0.05 Å on average, and its 3 nearest P (at first 3.96 to 4.04 Å away) move by under 0.05 Å on average. At a charge of +1, with one unpaired electron and 71% of the atoms' spin on eight Se, its 9 nearest Se (at first 3.35 to 3.77 Å away) move by under 0.05 Å on average, and its 3 nearest P (at first 3.96 to 4.04 Å away) move about 0.05 Å inwards. At a charge of −2, its 9 nearest Se (at first 3.35 to 3.77 Å away) move by up to 0.1 Å outwards and 0.1 Å inwards, and its 3 nearest P (at first 3.96 to 4.04 Å away) move by under 0.05 Å on average.", "At a charge of +1 and 0 a carrier has a wide orbital, which in so small a cell gains up to 0.08 eV too much by exchange with itself, so it may be bound that much less.", "These further numbers aren't settled. By HSE06's own states, at +2, +1, 0 and −2, (0/−2) lies 0.54 eV above the valence-band top. The energy of so spread a hole depends on the cell. At its one k-point, the perfect crystal's highest filled level lies 0.02 eV below the valence-band top, and the hole gains up to 0.08 eV by exchange with itself.", "In r²SCAN another spin lay about as low at a charge of 0. The hybrid wasn't run with that spin, so such a charge may be more stable than it seems here.", "HSE06 often makes so wide a gap too narrow, by a few tenths of an eV or, in the widest, by over 2 eV, so levels may lie further from one edge or both than is given, and one just inside the true gap may be missed.", "The remaining notes are on the crystal's structure and ground state.", "Learned potentials relaxed some other structures of this formula and put them higher, and DFT didn't calculate them, so one may still be lower."]}, "run_times": {"this_property": ["Our DFT code, r²SCAN single point, 2 runs (20 atoms): 11 s (24 k-points) and 58 s (72 k-points) on 4 vCPUs (Intel Xeon).", "Our DFT code, r²SCAN single point with band energies, 2 runs (20 atoms, 24 k-points): 19 s (bands at 65 k-points) and 27 s (bands at 55 k-points) on 16 vCPUs (AMD EPYC).", "Our DFT code, r²SCAN single point with band energies, 2 runs (20 atoms): 26 s (24 k-points, bands at 15 k-points) and 27 s (36 k-points, bands at 4 k-points) on 4 vCPUs.", "Our DFT code, HSE06 single point with band energies (20 atoms, 24 k-points, bands at 3 k-points): 3.5 min on 32 vCPUs (AMD EPYC).", "Our DFT code, r²SCAN DFPT Γ-point phonons, permittivity and Born charges with their ground state (20 atoms, 36 k-points, further k-points of its own for the field's response): 2.4 min on 16 vCPUs (AMD EPYC).", "pydefect, finite-size charge corrections, 18 runs: 2 to 5 s each on 4 vCPUs, summing to 45 s.", "Its runs, timed or not, include those on the perfect crystal, and the semilocal search for the defect's structures."]}}